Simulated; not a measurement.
{"formula": "ZnC6H2O4N2·2H2O", "space_group": "P-1", "property": "point defect", "of": {"defect": "F on O's site", "site": ["O", "2i", 0.4365, 0.287, 0.1323]}, "method": {"name": "HSE06 supercell at one k-point, with the atoms held where r²SCAN+rVV10 left them after a search in PBEsol, and corrected for its size", "program": "VASP 6.6.1, with our DFT code for the band gap and the permittivities, and pydefect 0.10.1 for the correction"}, "notes": ["Charges from +1 to −1 were calculated, in a supercell of 84 atoms whose images lie 9.5 Å apart. There, at one mean-value k-point, away from Γ, VASP relaxed 13 defect structures with PBEsol, and then, with r²SCAN+rVV10, the best at each charge that the defect held. A relaxation stops, often at its first step in the second functional, once it is predicted to gain under 4 meV more in the first or 8 meV in the second, and that gain is counted. One that runs out of steps may have up to 50 meV left. The size correction (after Kumagai and Oba) uses a static permittivity of 3.8 to 5.8 by axis. Of three sites it is on the one that is lowest at a charge of +1, by 1.17 and 1.32 eV in PBEsol. Its other charges were started only there, and on another site its levels may differ.", "The remaining notes are on the crystal's structure and ground state.", "The gap in r²SCAN+rVV10 is typically 20 to 30% too narrow, by our tests."], "caution": "Some of these results are doubtful; see the notes after them.", "values": {"stable_charges": null, "transition_levels": null}, "structure": {"cell": {"a": 4.973, "b": 6.392, "c": 7.007, "alpha": 100.38, "beta": 102.99, "gamma": 112.57}, "sites": [["Zn", "1a", 0, 0, 0], ["C", "2i", 0.0938, 0.8758, 0.3796], ["C", "2i", 0.1058, 0.8575, 0.576], ["C", "2i", 0.2151, 0.7454, 0.247], ["O", "2i", 0.1916, 0.7724, 0.0697], ["O", "2i", 0.3351, 0.6288, 0.3233], ["O", "2i", 0.4365, 0.287, 0.1323], ["N", "2i", 0.0132, 0.9832, 0.695], ["H", "2i", 0.1978, 0.7459, 0.6371], ["H", "2i", 0.4274, 0.436, 0.1912], ["H", "2i", 0.4182, 0.6934, 0.9452]], "relaxed_in": "r²SCAN+rVV10", "starting_structure": "a measured one from the Crystallography Open Database"}, "ground_state": {"method": "r²SCAN+rVV10", "program": "our DFT code", "energy_above_hull_meV_per_atom": 150, "magnetic_order": "none"}, "notes_on_the_results": {"notes": ["VASP then ran HSE06 on two of the defect's structures and on the perfect cell, with the atoms held. Those are the states that were stable in r²SCAN or might become so, and the hybrid hasn't tested any other charge. The valence-band top is the perfect cell's highest level, moved by r²SCAN's step from its k-point to the true top, and the gap of 3.6 eV is HSE06's by our DFT code.", "Its levels in HSE06 aren't settled, since not every run finished soundly.", "Counting from the valence-band top, the study from r²SCAN+rVV10's energies, in the same gap, has (+1/0) not settled.", "These further numbers aren't settled. HSE06 has only a state at a charge of +1, and so no level.", "The remaining notes are on the crystal's structure and ground state.", "Its volume ends 6% smaller than in the measured structure from which it began. The calculation leaves out thermal and zero-point expansion."], "on_the_method": {"known_error": "Twenty donors' levels were 0.13 eV from measured ones on average, but the eight deeper than 0.1 eV were 0.3 off and the worst 1.2."}}, "run_times": {"this_property": ["Our DFT code, r²SCAN single point (21 atoms, 60 k-points): 9 s on 4 vCPUs (AMD EPYC).", "Our DFT code, r²SCAN single point (21 atoms, 240 k-points): 13 s on 16 vCPUs (AMD EPYC).", "Our DFT code, r²SCAN single point with band energies, 3 runs (21 atoms, 60 k-points): from 6 s (bands at 30 k-points) to 10 s (bands at 212 k-points) on 16 vCPUs (AMD EPYC), summing to 23 s.", "Our DFT code, HSE06 single point with band energies (21 atoms, 60 k-points, bands at 3 k-points): 54 s on 16 vCPUs (AMD EPYC).", "Our DFT code, r²SCAN single point with band energies (21 atoms, 108 k-points, bands at 4 k-points): 5 s on 16 vCPUs (AMD EPYC).", "Our DFT code, r²SCAN DFPT Γ-point phonons, permittivity and Born charges with their ground state (21 atoms, 96 k-points, further k-points of its own for the field's response): 80 s on 16 vCPUs (Intel Xeon).", "pydefect, finite-size charge corrections, 28 runs: 2 to 4 s each on 4 vCPUs (AMD EPYC), summing to 73 s.", "Its runs, timed or not, include those on the perfect crystal, and the semilocal search for the defect's structures."]}}